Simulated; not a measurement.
{"formula": "RbBe2ScCl8", "space_group": "R-3", "property": "spin–orbit splittings at the band edges", "method": {"name": "r²SCAN with spin–orbit coupling", "program": "dft", "known_error": "In our tests on 11 semiconductors with no atom heavier than tellurium, r²SCAN's split-off energies were typically 5% under the measured ones (in Carrier and Wei, arXiv:cond-mat/0403409), while its gaps are usually too narrow, and its spin splittings have had only one test against measurement (Sakano et al., arXiv:1205.3005)."}, "notes": ["The bands, and so the gap, were made self-consistent with spin–orbit coupling, with no atom moved.", "The crystal has an inversion, which with time reversal keeps every level twofold, so no band's spins are split.", "Coordinates of k are in the reciprocal axes of the conventional cell.", "The remaining notes are on the crystal's structure and ground state.", "The gap of a halide in r²SCAN+rVV10 is typically 25 to 35% too narrow, by our tests."], "values": {"r²SCAN_gap_without_the_coupling_eV": 3.28, "r²SCAN_gap_with_the_coupling_eV": 3.28, "valence_top_at": "near k = (0.31, 0.33, 0.92)", "conduction_bottom_at": "zone-boundary point k = (0, 0.5, 1)", "valence_spin_splitting_meV": 0, "valence_spin_splitting_coefficient_α_eV_Å": 0, "conduction_spin_splitting_meV": 0, "conduction_spin_splitting_coefficient_α_eV_Å": 0}, "structure": {"cell": {"a": 6.022, "c": 26.455}, "sites": [["Rb", "3a", 0, 0, 0], ["Be", "6c", 0, 0, 0.2487], ["Sc", "3b", 0, 0, 0.5], ["Cl", "6c", 0, 0, 0.3216], ["Cl", "18f", 0.009, 0.3461, 0.8884]], "relaxed_in": "r²SCAN+rVV10", "starting_structure": "a calculated one from the Alexandria database"}, "ground_state": {"method": "r²SCAN+rVV10", "program": "dft", "energy_above_hull_meV_per_atom": 31, "magnetic_order": "none"}, "notes_on_the_results": {"notes": ["Without the coupling, the conduction edge at the zone-boundary point k = (0, 0.5, 1) has three levels within 273 meV. With it, the second pair of levels there lies 146 meV higher than the first, and the third 274 meV higher. The closest fit to one threefold level has a split-off energy of 23 meV. That doesn't count as a value, since unrelated levels can fit so small an energy by chance.", "Without the coupling, the valence edge isn't a threefold level that lies clear of the other bands, so it gets no split-off energy."]}, "run_times": {"this_property": ["r²SCAN single point, 2 runs (12 atoms): 10 s (32 k-points) and 24 s (196 k-points) on 4 vCPUs (Intel Xeon).", "r²SCAN single point with band energies, 3 runs (12 atoms, 32 k-points): from 9 s (bands at 30 k-points) to 13 s (bands at 52 k-points) on 4 vCPUs (Intel Xeon), summing to 34 s.", "r²SCAN+SOC single point with band energies (12 atoms, 32 k-points, with a search for the band edges over many further k-points): 10 s on 16 vCPUs (Intel Xeon).", "Together these used 7.2 vCPU-minutes."]}}